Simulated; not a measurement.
{"formula": "Sr3Zn4Ge2", "space_group": "C2/m", "property": "plasma frequency and Fermi velocity", "method": {"name": "r²SCAN", "program": "The DFT code and BoltzTraP2 26.3.1", "known_error": "In our tests on 28 metals, its plasma frequencies missed the measured ones by 13% in the median and were mostly too high, most of all in the magnets Fe and FeSn, at 1.7 and 2.6 times the measured."}, "notes": ["BoltzTraP2 interpolated the bands from 757 irreducible k-points. The sums over the Fermi surface are at 300 K, without spin–orbit coupling. The plasma frequency is Drude's, unscreened. All electrons are taken to have one mean free path λ, which isn't calculated. Correlations that make electrons heavier are left out."], "values": {"plasma_frequency_eV": 3.29, "rms_fermi_velocity_1e5_m_per_s": 4.86, "resistivity_times_mean_free_path_1e-16_ohm_m2": 24.4, "lowest_plasma_frequency_eV": 2.62, "highest_plasma_frequency_eV": 3.8, "resistivity_times_mean_free_path_along_best_axis_1e-16_ohm_m2": 18.2, "resistivity_times_mean_free_path_along_worst_axis_1e-16_ohm_m2": 38.0}, "structure": {"cell": {"a": 11.714, "b": 4.371, "c": 8.828, "beta": 101.79}, "sites": [["Sr", "2a", 0, 0, 0], ["Sr", "4i", 0.332, 0, 0.3385], ["Zn", "4i", 0.0512, 0, 0.3847], ["Zn", "4i", 0.2767, 0, 0.9386], ["Ge", "4i", 0.3903, 0, 0.7255]], "relaxed_in": "r²SCAN", "starting_structure": "a calculated one from the Alexandria database"}, "ground_state": {"method": "r²SCAN", "program": "dft", "energy_above_hull_meV_per_atom": 29, "magnetic_order": "none"}, "notes_on_the_results": {"notes": ["The plasma frequency is 3.80 eV at 12° from [10−1], 3.33 along b and 2.62 at 20° from the normal to the ab plane, with a root mean square of 3.29. On their own k-mesh, these sums have 0.43 states per eV and atom at the Fermi level.", "The resistivity times λ is 18.2 × 10⁻¹⁶ Ω m² at 7° from a, 24.0 along b and 38.0 at 7° from the normal to the ab plane, with a harmonic mean of 24.4."]}, "run_times": {"this_property": ["r²SCAN single point with band energies, 5 runs (9 atoms, 200 k-points): from 11 s (bands at 112 k-points) to 19 s (bands at 320 k-points) on 16 vCPUs (AMD EPYC), summing to 86 s.", "BoltzTraP2, band interpolation and Boltzmann transport, 3 runs (9 atoms, 4 bands): from 4 s (112 irreducible k-points) to 8 s (757 irreducible k-points) on 4 vCPUs (AMD EPYC), summing to 18 s.", "Together these used 24 vCPU-minutes."]}}